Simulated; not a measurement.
{"step": "CpH* → (Cp)* + H*", "abbreviations": {"CpH": "cyclopentadiene, C5H6", "Cp": "cyclopentadienyl, C5H5"}, "face": "NiSi₂(111)", "about": "Part of a network of reactions for the thermal atomic layer deposition of NiSi2 on itself. The slab was cut from the crystal at rev-vdW-DF2's lattice (a = 5.437 Å), and is 10.9 Å thick, with its lowest 50% of atoms held and Si outermost. In rev-vdW-DF2 it had the lowest surface energy of 18 endings of 9 low-index faces that aren't polar, each in its smallest cell, at chemical potentials midway between those of the film's equilibria with its two neighbouring solids. In rev-vdW-DF2's tests of this slab with Cl, CO and an adatom, a finer k-mesh than the energies' moved an energy of adsorption by up to 0.02 eV (2.5%), a wider cell (where the site was the same) by 0.009 eV (1.1%), and more held layers by 0.01 eV (1.2%), where the percentages are of those energies' mean size.", "method": "Plane-wave PAW DFT in our DFT code. rev-vdW-DF2 made the structures and vibrations, from starts that learned potentials proposed, and r²SCAN+rVV10, optB88-vdW and RPBE are single points on those structures. optB88-vdW is close kin to rev-vdW-DF2, so their agreement shows little, and RPBE has no dispersion, so it binds large fragments too weakly. A star marks what is adsorbed. Each fragment is alone in its cell on a clean face, where a film that grows is crowded and rough. Energies are electronic, with no zero-point energy unless they say so. The slab is Ni36Si72, with its lowest 54 atoms held, in a cell of 1.15 nm² by 27.5 Å, with a dipole correction. Its k-mesh is 2×2 shifted for structures and 3×3 shifted for energies, which are extrapolated from a Gaussian smearing of 0.2 eV. Each energy had a search for lower electronic states. rev-vdW-DF2's also tested for a magnet, and the other methods have spin only where it found one. Wavenumbers are with the slab held still, so by the reduced mass the stretch of a bond to one of its atoms is too low, by up to about half where that atom is much the lighter. Reactants and products are each at their lowest found, and apart, from runs that aren't among those timed here. Free molecules and solids were relaxed in rev-vdW-DF2 too, in cells and meshes of their own, and each method has one cutoff for them and the slab. Atoms count as bonded within 1.22 times the sum of their covalent radii plus 0.1 Å, and hollows of different stacking aren't told apart.", "search": "The learned potential PET-MAD began 18 scans and 40 guesses with the bonds half made, and refined the lowest, which it also tried at 24 other places. Another learned potential climbed from 32 copies of the lowest tops. DFT tried 4 of the lowest paths, and a lower one may exist. Moves between sites and conformers are taken to be faster than the step. One calculator jumped between all these structures, which is the likely cause of any warning on its trajectory's energy.", "known_errors": ["Against 15 barriers of small molecules on Ru, Rh, Ir and NiAl, derived from measurements (three are those of functionals that match molecular beams, one of them RPBE), the mean absolute error was 0.41 eV (46% of the mean size) in rev-vdW-DF2, 0.50 (55%) in r²SCAN+rVV10, 0.35 (39%) in optB88-vdW and 0.16 (18%) in RPBE. On average rev-vdW-DF2 put the 7 from the gas 0.56 eV (77%) too low, the 5 splittings on the surface 0.29 eV (31%) too low and the 3 recombinations 0.28 eV (22%) too high. In rev-vdW-DF2, 29 differences between them of over 0.2 eV (0.87 on average) were 58% off, and 86% had the right sign. So rev-vdW-DF2 missed our pass mark (0.2 eV and 25%, with differences under 50% off and 85% right in sign). RPBE met it. Trends between faces are barely tested. No measured case had a halogen, a precursor or a large ligand, or was on Mo or a silicide.", "A random 162 steps were searched again on PET-MAD alone, about three times as hard and from another seed. In rev-vdW-DF2 its top was over 0.1 eV lower (about 14% of a typical barrier) in 24, and that much higher in 11. Only 10 of the lower ones were converged saddles that lead to the products, and those were at most 0.5 eV lower.", "As a test of the program alone, VASP made r²SCAN+rVV10 single points on the same structures for 1099 steps of smaller fragments without spin. Its barriers differed from our DFT code's by a mean 0.004 eV (0.6% of their mean size), and by at most 0.03."], "outcome": "The top is a saddle that was converged on DFT's forces, with a negative curvature along its mode. DFT relaxations from its two sides gave the structures before and after it. Those could stop at 0.05 eV/Å, so either may be a shelf and no true minimum.", "top_above_the_reactants_eV": {"rev-vdW-DF2": 1.25, "r²SCAN+rVV10": 1.32, "optB88-vdW": 1.27, "RPBE": 1.17, "range": "0.15 eV, 12% of their mean size (0.07 eV without RPBE)"}, "top_above_the_free_molecule_eV": {"rev-vdW-DF2": -0.21, "r²SCAN+rVV10": -0.33, "optB88-vdW": -0.22, "RPBE": 0.72, "range": "1.05 eV, 284% of their mean size (0.12 eV without RPBE)", "signs": "differ, but only by RPBE's"}, "reaction_energy_eV": {"rev-vdW-DF2": 0.36, "r²SCAN+rVV10": 0.34, "optB88-vdW": 0.31, "RPBE": 0.25, "range": "0.11 eV, 35% of their mean size (0.05 eV without RPBE)", "signs": "agree"}, "rates": {"about": "By transition-state theory, at kT/h over the highest in free energy of the top and the two sides, with no tunnelling, diffusion or count of equivalent paths. Where two fragments meet, a constant is per site, and is to be multiplied by both coverages. The adsorbate's atoms vibrate harmonically on a rigid slab, with imaginary modes and those under 50 cm⁻¹ raised to that, which understates the entropy of what is loosely bound.", "°C": [200, 300, 400], "forward": {"rev-vdW-DF2_zero_point_change_to_the_top_eV": -0.2, "rev-vdW-DF2_prefactor_over_the_top_at_300_°C_per_s": "6.2e+13", "log10_rate_constant_per_s": {"rev-vdW-DF2": [2.5, 4.5, 6.0], "r²SCAN+rVV10": [1.7, 3.9, 5.5], "optB88-vdW": [2.3, 4.4, 5.9], "RPBE": [3.3, 5.2, 6.6], "range": [1.6, 1.3, 1.1], "range_without_RPBE": [0.8, 0.6, 0.5]}}, "backward": {"rev-vdW-DF2_zero_point_change_to_the_top_eV": -0.07, "rev-vdW-DF2_prefactor_over_the_top_at_300_°C_per_s": "2.6e+12", "log10_rate_constant_per_s": {"rev-vdW-DF2": [3.7, 5.2, 6.3], "r²SCAN+rVV10": [2.6, 4.3, 5.6], "optB88-vdW": [2.9, 4.6, 5.8], "RPBE": [3.3, 4.9, 6.1], "range": [1.1, 0.9, 0.7], "range_without_RPBE": [1.1, 0.9, 0.7]}}, "from_the_gas": {"about": "Of an ideal gas that is trapped at every collision, and then either leaves or takes this step, on 15 sites a nm².", "collisions_per_site_and_s_at_10_Pa": [9900.0, 9000.0, 8300.0], "log10_chance_per_collision": {"rev-vdW-DF2": [-1.1, -1.5, -1.8], "r²SCAN+rVV10": [-0.2, -0.6, -1.0], "optB88-vdW": [-1.0, -1.5, -1.8], "RPBE": [-11.0, -9.7, -8.8], "range": [10.8, 9.1, 7.8], "range_without_RPBE": [0.9, 0.9, 0.8]}}}, "in_rev-vdW-DF2": {"apart": {"CpH*": "C to 1 Si (×2)", "(Cp)*": "C to 1 Si", "H*": "H to 1 Si"}, "along_the_path": {"before": {"eV_against_the_top_on_the_structures_mesh": -0.31, "parting_C7–H8_Å": 1.11, "bonded": "no bond to the slab"}, "top": {"eV_against_the_top_on_the_structures_mesh": 0.0, "parting_C7–H8_Å": 1.33, "bonded": "C to 1 Si; H to 1 Si"}, "after": {"eV_against_the_top_on_the_structures_mesh": -0.74, "parting_C7–H8_Å": 2.78, "bonded": "C to 1 Si; H to 1 Si"}}, "at_the_top": {"bonds_to_the_slab_Å": {"C3–Si(s)": [2.12], "H8–Si(s)": [1.84]}, "own_bonds_Å": {"C1–C3": 1.48, "C3–C5": 1.43, "C5–C7": 1.43, "C7–H8": 1.33, "C1–C10": 1.36, "C7–C10": 1.48}, "bader_charge_e": -0.32, "bader_charges_e": {"C1": -0.04, "C3": -0.38, "C5": -0.04, "C7": -0.06, "C10": -0.04}, "work_function_eV": {"clean": 4.74, "with_it": 4.22}, "largest_move_of_a_slab_atom_Å": 0.07, "wavenumbers_cm-1": "657i 69 88 111 176 234 265 524 542 651 699 779 796 856 879 896 918 951 984 1016 1040 1090 1227 1242 1298 1321 1392 1518 3018 3041 3107 3127 3129", "structure_Å": "C1 0.00 0.00 2.52; H2 1.08 0.15 2.44; C3 -1.01 1.02 2.15; H4 -0.81 2.09 2.30; C5 -2.28 0.45 2.48; H6 -3.23 0.97 2.43; C7 -2.10 -0.94 2.78; H8 -2.42 -1.59 1.67; H9 -2.81 -1.47 3.42; C10 -0.64 -1.14 2.90; H11 -0.17 -2.08 3.16; Si(s) -0.97 1.08 0.03; Si(s) -2.86 -2.24 0.00"}}, "notes": ["No barrier was sought between the gas and its adsorbed state."], "run_times": ["a search for a fragment's poses with the learned potential PET-MAD (119 atoms): 840 s on 16 vCPUs (AMD EPYC).", "a search for a step's saddles with the learned potential PET-MAD (119 atoms): 2,133 s on 16 vCPUs (Intel Xeon).", "rev-vdW-DF2 search for a saddle and its ends in our DFT code, with the learned potential PET-MAD choosing the steps, 2 runs (119 atoms): 463 to 1,137 s each on 16 vCPUs (AMD EPYC).", "rev-vdW-DF2 relaxation of a slab in our DFT code (108 atoms): 33 s on 16 vCPUs (AMD EPYC).", "rev-vdW-DF2 single point on a slab in our DFT code, with a search for lower electronic states, 3 runs (108 to 119 atoms): 26 to 487 s each on 16 vCPUs (AMD EPYC).", "r²SCAN+rVV10 single point on a slab in our DFT code, with a search for lower electronic states, 2 runs (108 to 119 atoms): 128 to 309 s each on 16 vCPUs (AMD EPYC).", "optB88-vdW single point on a slab in our DFT code, with a search for lower electronic states, 2 runs (108 to 119 atoms): 47 to 115 s each on 16 vCPUs (AMD EPYC).", "RPBE single point on a slab in our DFT code, with a search for lower electronic states, 2 runs (108 to 119 atoms): 35 to 45 s each on 16 vCPUs (AMD EPYC).", "searches for saddles and their ends with a learned potential, and not DFT (119 atoms): 21 s on one shared H100.", "rev-vdW-DF2 force constants of an adsorbate by finite differences in our DFT code, 2 runs (119 atoms): 696 to 832 s each on 16 vCPUs (AMD EPYC)."]}